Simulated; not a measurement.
{"formula": "Li6MgBr8", "space_group": "Fm-3m", "property": "relaxed structure and formation energy", "method": {"name": "r²SCAN", "program": "dft", "known_error": "On oxides and halides in our tests, it missed measured formation enthalpies by 0.07 eV per atom and volumes by 1% on average. Its competing phases and elements may have used any of our builds. Put on one zero, their energies agreed within 0.13 meV per atom in nine of ten, but about one magnetic run in fifty ended in another state."}, "notes": ["A learned potential took the relaxation's first steps, and DFT finished it. No distortion of lower symmetry was looked for, except any that an order of spins or orbitals brings, so the crystal may be unstable against one.", "The hull is built from a list of measured and predicted phases of these elements, in the same method. Most of those were relaxed by a learned potential and then loosely by DFT, which in a few left the potential's cell as it was.", "A label such as Br1 counts that element's sites, in the structure's order.", "The formation energy is relative to bcc Li, hcp Mg and solid Br₂.", "Our list of phases has no other structure of this formula, so none was compared.", "The gap of a halide in r²SCAN is typically 25 to 35% too narrow, by our tests."], "values": {"formation_energy_eV_per_atom": -1.733, "energy_above_hull_meV_per_atom": 4, "cohesive_energy_eV_per_atom": 3.19, "band_gap_eV": 5.57, "gap_is_direct": true, "least_direct_gap_eV": 5.57, "density_g_per_cm3": 3.54, "volume_Å3_per_atom": 22.06, "magnetic_order": "none", "dimensions_of_bonding": 3, "is_polar": false, "nearest_neighbours_Å": {"Mg–Br": 2.67, "Li–Br": 2.74}, "neighbours": {"Li": "6 Br (2 at 2.74 and 4 at 2.75 Å) [LiBr₆ octahedron, angles 87 to 93°]", "Mg": "6 Br at 2.67 Å [MgBr₆ octahedron]", "Br1": "6 Li at 2.74 Å", "Br2": "1 Mg at 2.67 Å and 4 Li at 2.75 Å"}, "shortest_distances_of_other_pairs_Å": {"Li–Li": 3.88, "Li–Mg": 3.88}, "lowest_mixture_of_other_formulas": [{"formula": "LiBr", "space_group": "P6_3mc", "share_of_atoms": 0.8, "formation_energy_eV_per_atom": -1.743, "structure_is_from": "the Materials Project"}, {"formula": "MgBr2", "space_group": "P-3m1", "share_of_atoms": 0.2, "formation_energy_eV_per_atom": -1.716, "structure_is_from": "the Materials Project"}], "energy_above_that_mixture_meV_per_atom": 4}, "structure": {"cell": {"a": 10.98}, "sites": [["Li", "24d", 0, 0.25, 0.25], ["Mg", "4a", 0, 0, 0], ["Br", "8c", 0.25, 0.25, 0.25], ["Br", "24e", 0.2433, 0, 0]], "relaxed_in": "r²SCAN", "before_relaxation": {"source": "a calculated one from the Materials Project", "space_group": "Fm-3m", "cell": {"a": 10.918}, "sites": [["Li", "24d", 0, 0.25, 0.25], ["Mg", "4a", 0, 0, 0], ["Br", "8c", 0.25, 0.25, 0.25], ["Br", "24e", 0.2445, 0, 0]]}}, "notes_on_the_results": {"notes": ["Through its 6 Br, Li shares edges with 8 Li and 2 Mg, and corners with 6 Li (Li–Br–Li 177 to 180°). Through its 6 Br, Mg shares edges with 12 Li.", "The LiBr in the mixture lies 7 meV per atom below its usual form, which is in space group Fm-3m (COD 9008664).", "The relaxed crystal is itself among the listed phases, one from the Materials Project, and the Materials Project or the COD lists a sample in its space group.", "No moments survive from a start with parallel spins.", "The band gap is direct, at Γ."]}, "run_times": {"relaxation_and_ground_state": ["r²SCAN single point, 2 runs (15 atoms): 8 s (3×3×3 k-mesh, spin-polarised) and 8 s (5×5×5 k-mesh) on 4 vCPUs (AMD EPYC).", "r²SCAN relaxation (15 atoms, 3×3×3 k-mesh, 5 steps): 10 s on 4 vCPUs (AMD EPYC).", "r²SCAN single point with band energies, 2 runs (15 atoms, 3×3×3 k-mesh): 6 s (bands at 9 k-points) and 8 s (bands at 20 k-points) on 4 vCPUs (AMD EPYC).", "Together these used 2.7 vCPU-minutes."]}}